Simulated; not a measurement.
{"formula": "Ti6AuGa5", "space_group": "Immm", "property": "relaxed structure and formation energy", "method": {"name": "r²SCAN", "program": "dft", "known_error": "On alloys and other crystals with few anions or none in our tests, it missed measured formation enthalpies by 0.05 eV per atom and volumes by 1.5% on average. Its competing phases and elements may have used any of our builds. Put on one zero, their energies agreed within 0.13 meV per atom in nine of ten, but about one magnetic run in fifty ended in another state."}, "notes": ["A learned potential took the relaxation's first steps, and DFT finished it. No distortion of lower symmetry was looked for, except any that an order of spins or orbitals brings, so the crystal may be unstable against one.", "The values with spin–orbit coupling rest on a further run, with no atom moved and the spins started along c. All the others leave it out.", "The hull is built from a list of measured and predicted phases of these elements, in the same method. Most of those were relaxed by a learned potential and then loosely by DFT, which in a few left the potential's cell as it was.", "In our tests the cohesive energies of 22 transition metals missed by 0.4 eV per atom on average, and a compound carries its elements' errors in proportion.", "The states at the Fermi level are averaged over about 0.1 eV.", "A label such as Ti1 counts that element's sites, in the structure's order.", "The formation energy is relative to ω-Ti (lower in r²SCAN than its usual form), fcc Au and α-Ga.", "Our list of phases has no other structure of this formula, so none was compared.", "r²SCAN can give a metal moments that are too large, or that the real one lacks, and can choose the wrong order."], "caution": "Some of these results are doubtful; see the notes after them.", "structure": {"cell": {"a": 3.949, "b": 8.028, "c": 11.908}, "sites": [["Ti", "4g", 0, 0.2615, 0], ["Ti", "8l", 0, 0.243, 0.3319], ["Au", "2b", 0, 0.5, 0.5], ["Ga", "2c", 0.5, 0.5, 0], ["Ga", "4i", 0, 0, 0.1609], ["Ga", "4j", 0.5, 0, 0.3287]], "relaxed_in": "r²SCAN", "before_relaxation": {"source": "a calculated one from the Open Quantum Materials Database", "space_group": "Immm", "cell": {"a": 3.979, "b": 7.987, "c": 11.931}, "sites": [["Ti", "4g", 0, 0.2633, 0], ["Ti", "8l", 0, 0.2421, 0.3318], ["Au", "2b", 0, 0.5, 0.5], ["Ga", "2c", 0.5, 0.5, 0], ["Ga", "4i", 0, 0, 0.1609], ["Ga", "4j", 0.5, 0, 0.329]]}}, "values": {"formation_energy_eV_per_atom": -0.522, "energy_above_hull_meV_per_atom": 0, "cohesive_energy_eV_per_atom": 4.33, "band_gap_eV": 0.0, "states_at_fermi_level_per_eV_per_atom": 0.45, "unenhanced_sommerfeld_coefficient_mJ_per_K2_per_mol_of_atoms": 1.07, "density_g_per_cm3": 7.33, "volume_Å3_per_atom": 15.73, "magnetic_order": "antiferromagnetic", "kind_of_order_is_decided_in_this_method": false, "net_moment_μB_per_formula_unit": 0.0, "formation_energy_with_spin_orbit_eV_per_atom": -0.531, "band_gap_with_spin_orbit_eV": 0.0, "states_at_fermi_level_with_spin_orbit_per_eV_per_atom": 0.46, "dimensions_of_bonding": 3, "is_polar": false, "nearest_neighbours_Å": {"Au–Ga": 2.75, "Ti–Ga": 2.75}, "neighbours": {"Ti1": "6 Ga (2 at 2.75, 2 at 2.80 and 2 at 2.84 Å), 4 Ti at 2.81 Å and 2 Au at 2.88 Å [cuboctahedron]", "Ti2": "7 Ga at 2.78 to 2.86 Å, 4 Ti (2 at 2.78 and 2 at 2.81 Å) and 1 Au at 2.88 Å [cuboctahedron]", "Au": "4 Ga at 2.75 Å and 8 Ti at 2.88 Å [cuboctahedron]", "Ga1": "8 Ti (4 at 2.75 and 4 at 2.80 Å) and 4 Ga at 2.84 Å [cuboctahedron]", "Ga2": "2 Au at 2.75 Å, 2 Ga at 2.81 Å and 8 Ti (2 at 2.82, 2 at 2.84 and 4 at 2.86 Å) [cuboctahedron]", "Ga3": "8 Ti (4 at 2.78, 2 at 2.80 and 2 at 2.81 Å) and 4 Ga (2 at 2.81 and 2 at 2.84 Å) [cuboctahedron]"}, "shortest_distances_of_other_pairs_Å": {"Au–Au": 3.95}, "lowest_mixture_of_other_formulas": [{"formula": "TiGa", "space_group": "P4/mmm", "share_of_atoms": 0.833, "formation_energy_eV_per_atom": -0.527, "structure_is_from": "the Materials Project"}, {"formula": "TiAu", "space_group": "Pmma", "share_of_atoms": 0.167, "formation_energy_eV_per_atom": -0.478, "structure_is_from": "the Materials Project"}], "energy_above_that_mixture_meV_per_atom": -4}, "notes_on_the_results": {"notes": ["The relaxed crystal is itself among the listed phases, one from OQMD.", "The magnetic order is undecided, since the lowest states are too close to rank with confidence.", "In its magnetic order, a distortion strains the crystal by up to 0.5%, which is averaged out in the structure that is given."]}, "run_times": {"relaxation_and_ground_state": ["The learned potential PET-MAD, first guess at the structure, which DFT may not use (12 atoms): 13 s on 4 vCPUs (AMD EPYC).", "r²SCAN single point, 9 runs (12 atoms): from 13 s (189 k-points, light settings) to 67 s (189 k-points, spin-polarised, light settings) on 4 vCPUs (AMD EPYC), summing to 4.5 min.", "r²SCAN single point, 30 runs (spin-polarised): from 11 s (12 atoms, 189 k-points, light settings) to 99 s (24 atoms, 320 k-points) on 16 vCPUs (AMD EPYC), summing to 20 min.", "r²SCAN relaxation, with its SCF unconverged (12 atoms, 288 k-points, spin-polarised): 70 s on 16 vCPUs (AMD EPYC).", "r²SCAN relaxation (12 atoms, 288 k-points, spin-polarised, 6 steps): 9.2 min on 16 vCPUs (AMD EPYC).", "r²SCAN single point, 2 runs (12 atoms, 189 k-points, spin-polarised, light settings): 59 s to 7.2 min each on 4 vCPUs (AMD EPYC).", "r²SCAN single point (24 atoms, 144 k-points, spin-polarised, light settings): 99 s on 16 vCPUs (AMD EPYC).", "r²SCAN relaxation, 8 runs (spin-polarised): from 32 s (12 atoms, 288 k-points, 5 steps) to 1.9 min (12 atoms, 288 k-points, 6 steps) on 16 vCPUs (AMD EPYC), summing to 9.0 min.", "r²SCAN single point with band energies (24 atoms, 320 k-points, bands at 172 k-points, spin-polarised): 2.6 min on 16 vCPUs (AMD EPYC).", "r²SCAN single point with density of states (24 atoms, 48 k-points, 384-point k-mesh for the density of states, spin-polarised): 57 s on 16 vCPUs (AMD EPYC).", "r²SCAN+SOC single point with density of states (24 atoms, 48 k-points, 384-point k-mesh for the density of states): 3.1 min on 16 vCPUs (AMD EPYC).", "Together these used 14 vCPU-hours."]}}